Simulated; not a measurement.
{"property": "XPS core-level shifts at a defect", "host": "monoclinic HfO₂", "formula": "HfO2", "space_group": "P2_1/c", "defect": "an interstitial Ir", "symbol": "Ir_i(+3)", "charge": 3, "series": ["Core-level shifts of Ir in monoclinic HfO₂", "Core-level shifts of the host's atoms around an interstitial guest in monoclinic HfO₂"], "method": "Every value is calculated by DFT, and not measured, in the plane-wave PAW program VASP 6.6.1. The cell has 144 sites, on a lattice from r²SCAN in our DFT code, with one mean-value k-point, a cutoff of 410 eV and the PAW files Hf_sv_GW, Ir and O. The start is the lowest state of this charge in an earlier search of many sites, shapes and spins, in r²SCAN and HSE06. Its relaxation is in the meta-GGA r²SCAN, as a closed shell. That state's bonds, charges and core levels are used to choose at most three atoms, within 5.5 Å of the defect. On that structure, r²SCAN, the screened hybrid HSE06 and the GGA PBEsol give each one's binding energy as the difference of two total energies (ΔSCF), without and with a whole core hole. Its electron leaves the cell, the valence electrons relax, and the atoms and the other core electrons are held. The hole has no spin, and there is no spin–orbit coupling. Such an energy holds a constant of the PAW file, so only its shift is given, from a reference in the same supercell. Our own code aligns each cell with the perfect one by its far atoms' core levels, and takes out the potential of a charged defect's images, as Kumagai and Oba's point charges (Phys. Rev. B 89, 195205) in the crystal's calculated static permittivity. Bader charges are from critic2, with the smooth valence density summed in the whole density's basins, so they can differ from all-electron ones. The warm-ups start from neutral atoms' density, which in a charged cell draws a harmless warning from VASP's mixer (BRMIX).", "definitions": "A positive shift is to a higher binding energy. It's that between two peaks of one sample, with one Fermi level, in the limit of few defects. A defect that moves the Fermi level also moves all the peaks together, which isn't counted. A charged defect's own potential is counted, with no screening by free carriers or by a nearby defect of the other sign. The initial-state part is from the Kohn–Sham core level in the ground state, and the screening part is the rest, which is negative where the electrons screen the hole better than at the reference. The final state is the one that an SCF with a closed shell reached, and there are no satellites, widths or intensities. Few atoms lie beside a dilute defect, so a shift doesn't show that its peak could be seen. A small v is a vacancy.", "lab_check": "This method missed its lab check, whose mark was a mean miss of 25%. On 36 shifts of a host's atom with one or two known bonds changed, r²SCAN's mean miss was 0.63 eV, or 56% of the measured shifts' mean size (59% in HSE06 and 52% in PBEsol). Of the 34 that were measured at 0.3 eV or more, it gave 33 the right sign and 1 almost no shift, but it gave the smaller shift of Si–H in silicon the wrong sign. All are lines of O, C, Si, Ge or As, so no metal's line was checked, and none was measured at a lone defect in a bulk crystal. They are of the same bond at a surface, at an interface or in a film, where its strain, screening and charge differ. Our shift was too large in 13 of the 14 where our defect was charged (mostly O–H), and too small in 15 of the 22 where it was neutral. On 6 shifts between two forms of a guest, mostly in heavily doped or implanted samples, r²SCAN's mean miss was 2.55 eV (89%), with every sign right. Most of that miss is from two shifts in SiO₂ between forms of opposite charge, which it made about 2.5 times too large.", "known_error": "In our tests in r²SCAN, a cell about twice as large moved 35 shifts at 16 charged defects by a mean 0.02 eV (1.5% of their mean size) and at most 0.08, and 12 shifts at 6 neutral ones by a mean 0.04 eV (6%) and at most 0.15, at a deep defect in silicon. A cutoff of 600 eV with harder PAW files for the light elements moved 20 shifts by a mean 0.01 eV (0.7%). Like atoms' core levels in the perfect cells differ by up to 0.04 eV, and mostly by under 0.01, so a shift of under 0.1 eV means little. Searching 47 defects again, with three times the random moves, found a state that was over 0.1 eV lower at 5 of their 154 stable charges (3%), all in oxides.", "notes": ["Ir's PAW file holds its 5s and 5p shells frozen. It wasn't tested, but in our tests on gas molecules such files made W's and Pt's 4f shifts 31 and 4% larger than all-electron ΔSCF's in PySCF.", "In our tests on a few gas molecules, this PAW file for Hf, with its frozen core, made Hf 4f shifts from the HfO₂ molecule's line about 0.3 eV (19%) larger than all-electron ΔSCF's in PySCF."], "lines": [{"line": "Ir 4f", "atom": "Ir1", "which": "the defect's own Ir", "neighbours_in_r²SCAN": "6 O at 2.03 to 2.17 Å and 2 Hf at 2.60 Å", "Bader_charge_in_r²SCAN_e": 1.15, "against": "the line of Ir_Hf(-1) in the same crystal", "shift_eV": {"r²SCAN": 2.04, "HSE06": 2.05, "PBEsol": 2.01}, "agreement_between_methods": "The three methods agree on the sign. They span 0.04 eV, or 2% of their mean size.", "parts_in_r²SCAN_eV": {"initial_state": 2.32, "screening": -0.28}, "alignment_and_images_included_in_r²SCAN_eV": 0.89, "reference_sites_in_r²SCAN": [{"neighbours": "6 O at 2.00 to 2.22 Å", "Bader_charge_e": 1.39}]}, {"line": "O 1s", "atom": "O5", "which": "the O whose bonds the defect changes most, or one of several such, which is on or near a site of its own, 2.0 Å from the nearest part of the defect", "neighbours_in_r²SCAN": "1 Ir at 2.05 Å and 3 Hf at 2.13 to 2.22 Å", "Bader_charge_in_r²SCAN_e": -1.19, "against": "the line of O on the same kind of site in the perfect crystal", "shift_eV": {"r²SCAN": 1.5, "HSE06": 1.58, "PBEsol": 1.5}, "shift_from_the_mean_line_of_all_its_sites_eV": {"r²SCAN": 1.26, "HSE06": 1.32, "PBEsol": 1.26}, "agreement_between_methods": "The three methods agree on the sign. They span 0.08 eV, or 5% of their mean size.", "parts_in_r²SCAN_eV": {"initial_state": 1.7, "screening": -0.2}, "alignment_and_images_included_in_r²SCAN_eV": 0.64, "reference_sites_in_r²SCAN": [{"share": 0.5, "neighbours": "4 Hf at 2.14 to 2.25 Å", "Bader_charge_e": -1.35, "shift_from_the_mean_eV": 0.24}, {"is_this_atom's": true, "share": 0.5, "neighbours": "3 Hf at 2.04 to 2.14 Å", "Bader_charge_e": -1.29, "shift_from_the_mean_eV": -0.24}]}, {"line": "Hf 4f", "atom": "Hf8", "which": "the Hf whose bonds the defect changes most, or one of several such, which is on or near a site of its own, 2.6 Å from the nearest part of the defect", "neighbours_in_r²SCAN": "7 O at 2.03 to 2.29 Å and 1 Ir at 2.60 Å", "Bader_charge_in_r²SCAN_e": 2.57, "against": "the line of Hf in the perfect crystal", "shift_eV": {"r²SCAN": 0.46, "HSE06": 0.5, "PBEsol": 0.42}, "agreement_between_methods": "The three methods agree on the sign. They span 0.08 eV, or 17% of their mean size.", "parts_in_r²SCAN_eV": {"initial_state": 0.58, "screening": -0.12}, "alignment_and_images_included_in_r²SCAN_eV": 0.64, "reference_sites_in_r²SCAN": [{"neighbours": "7 O at 2.04 to 2.25 Å", "Bader_charge_e": 2.65}]}], "structure_in_r²SCAN": {"shape": "One Ir lies between the sites, with 6 O at 2.03 to 2.17 Å and 2 Hf at 2.60 Å.", "largest_force_eV_per_Å": 0.03, "triplet_above_the_closed_shell_at_this_structure_and_k_point_eV": 1.91, "nearest_and_most_shifted_atoms": {"columns": "atom, x, y and z (Å from the defect's middle), Bader charge (e), and initial-state shift (eV; Hf 4f, Ir 4f and O 1s) from its own site in the perfect crystal, or for one of the defect's own atoms from its reference", "rows": ["Ir1 0.000 0.000 0.000 +1.15 +2.32", "O2 -0.007 -0.877 1.836 -1.20 +1.52", "O3 0.008 0.877 -1.836 -1.20 +1.52", "O4 0.566 -1.751 -0.896 -1.19 +1.70", "O5 -0.566 1.750 0.897 -1.19 +1.70", "O6 -1.902 -1.038 0.017 -1.24 +1.36", "O7 1.903 1.038 -0.016 -1.24 +1.36", "Hf8 1.904 -0.264 -1.755 +2.57 +0.58", "Hf9 -1.904 0.263 1.756 +2.57 +0.58", "Hf10 -1.299 2.459 -1.077 +2.65 +0.79", "Hf11 1.299 -2.460 1.078 +2.65 +0.80", "O12 2.868 -1.297 0.042 -1.35 +0.48", "O13 -2.869 1.296 -0.040 -1.35 +0.48", "Hf14 1.239 2.855 1.141 +2.65 +0.55", "Hf15 -1.240 -2.856 -1.140 +2.65 +0.54", "O16 -1.849 -1.351 -2.532 -1.35 +0.47", "O17 2.792 1.330 -2.728 -1.34 +0.87", "O18 -2.793 -1.331 2.729 -1.34 +0.87"]}, "references": {"Ir_Hf(-1)": "One Ir lies 0.30 Å from a 7-fold site of Hf, with 6 O at 2.00 to 2.22 Å."}, "primitive_cell_Å": ["5.1136 0.0000 -0.0068", "0.0000 5.1816 0.0000", "-0.8647 0.0000 5.2237"], "supercell_matrix": [[-1, 2, -1], [1, 2, 1], [2, -1, -1]], "nearest_image_Å": 12.4}, "run_times": ["r²SCAN relaxation in VASP, with core levels and a triplet's single point, 2 runs (144 to 145 atoms): 709 to 1,162 s each on 16 vCPUs (AMD EPYC).", "r²SCAN relaxation of the perfect cell in VASP, with core levels and Bader charges (144 atoms): 341 s on 16 vCPUs (AMD EPYC).", "r²SCAN single point in VASP, and its Bader charges in critic2, 3 runs (144 to 145 atoms): 237 to 336 s each on 16 vCPUs (AMD EPYC).", "r²SCAN single points without a core hole and with each, in VASP, from a semilocal warm-up, 4 runs (144 to 145 atoms): 504 to 1,553 s each on 16 vCPUs (AMD EPYC).", "HSE06 single point without a core hole, in VASP, from a semilocal warm-up, 3 runs (144 to 145 atoms): 1,096 to 1,691 s each on 16 vCPUs (AMD EPYC, Intel Xeon).", "HSE06 single point with a core hole, in VASP, from a semilocal warm-up, 7 runs (144 to 145 atoms): 1,254 to 1,848 s each on 16 vCPUs (AMD EPYC, Intel Xeon).", "PBEsol single points without a core hole and with each, in VASP, from a semilocal warm-up, 4 runs (144 to 145 atoms): 281 to 750 s each on 16 vCPUs (AMD EPYC).", "PBEsol single point without a core hole, in VASP, from a semilocal warm-up (144 atoms): 222 s on 16 vCPUs (AMD EPYC)."]}